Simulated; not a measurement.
{"formula": "LaRhSn", "space_group": "C2/m", "property": "Mössbauer parameters", "of": {"nucleus": "119Sn"}, "method": {"name": "r²SCAN", "program": "dft", "known_error": "In our tests its isomer shifts missed 27 measured ones by 0.12 mm/s on average, and its splittings were typically a quarter off, and too large for tin(II)."}, "notes": ["The parameters are for atoms at rest. Velocities are for the γ ray of 23.87 keV. The splitting has the sign of eQVzz, for the excited level's tabulated quadrupole moment Q of −132 mb (Stone, IAEA, INDC(NDS)-0833, 2021).", "The isomer shift is against CaSnO₃ or SnO₂, from the density at the nucleus by a straight line that is fitted to the measured shifts of 27 sites. How well it ranks similar crystals hasn't been tested.", "Spin–orbit coupling is left out, which can move the gradients at and beside Sn. In our tests it moved some heavy elements' by next to nothing, and Bi's in Bi₂Se₃ by over half."], "structure": {"cell": {"a": 11.93, "b": 4.749, "c": 5.291, "beta": 101.69}, "sites": [["La", "4i", 0.1288, 0, 0.3211], ["Rh", "4i", 0.1945, 0, 0.8458], ["Sn", "4i", 0.4086, 0, 0.1812]], "relaxed_in": "r²SCAN", "starting_structure": "a calculated one from the Alexandria database"}, "values": {"sites": {"Sn": {"isomer_shift_mm_per_s": 1.81, "quadrupole_splitting_mm_per_s": 1.45, "Vzz_1e21_V_per_m2": -16.0, "asymmetry": 0.75, "Vzz_axis": "along b"}}}, "ground_state": {"method": "r²SCAN", "program": "dft", "energy_above_hull_meV_per_atom": 0, "magnetic_order": "none"}, "notes_on_the_results": {"notes": ["By Löwdin's projections, Sn's valence shell holds 1.38 s and 2.84 p electrons, of which the p orbital along the axis of Vzz holds 1.03 electrons, and the two across it 0.91 each on average. These counts move charge from anions to cations, so they compare only between sites with like neighbours, and to about 0.03 electron. In our tests an imbalance of under 0.2 electron followed the gradient poorly. In a few test crystals an s electron was worth about +3.6 mm/s of shift, and a p electron −0.4."]}, "run_times": {"this_property": ["r²SCAN single point with electric field gradients, 2 runs (6 atoms): 9 s (1,452 k-points) and 16 s (2,808 k-points) on 16 vCPUs (AMD EPYC).", "r²SCAN single point (6 atoms, 720 k-points): 12 s on 16 vCPUs (Intel Xeon).", "Together these used 9.9 vCPU-minutes."]}}